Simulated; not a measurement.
{"formula": "BaLa5Cr5TiO18", "space_group": "P3", "property": "refractive index and optical absorption", "method": {"name": "r²SCAN+U by independent particles, moved to HSE06's gap, without excitons, local fields, phonons or spin–orbit coupling", "program": "dft", "known_error": "We have no test on magnets, and in our tests on 54 other crystals with direct gaps over 1.2 eV, it missed the refractive index measured below the gap by 3% on average."}, "notes": ["In a magnet one shift for all transitions is crude, and those within an ion's own shell, which colour many such crystals, are missing. r²SCAN+U misplaces the f levels of La, so the transitions from or to them are unreliable.", "The onsets share the error of HSE06's gap. In our tests on 44 magnetic insulators of 3d metals, HSE06 missed the measured gap, mostly an edge of absorption, by 0.7 eV on average, and was usually too wide.", "The remaining notes are on the crystal's structure and ground state.", "In our tests on oxides, the gap in r²SCAN with a U missed measured ones by 0.5 eV on average, and was about as often too wide as too narrow.", "r²SCAN+U can choose the wrong magnetic order, or give one to a crystal that really has none."], "values": {"refractive_index_at_long_wavelengths": 2.21, "electronic_permittivity": 4.89, "refractive_index_at_589_nm": 2.27, "refractive_index_at_589_nm_by_polarisation": {"across c": 2.28, "along c": 2.25}, "birefringence_at_long_wavelengths": 0.031, "birefringence_at_589_nm": 0.032, "abbe_number": 28, "onset_of_direct_absorption_at_1_per_μm_eV": 4.09, "onset_above_band_gap_eV": 0.45, "onset_of_direct_absorption_at_10_per_μm_eV": 4.37, "direct_absorption_at_589_nm_per_μm": 0, "efficiency_of_an_ideal_solar_cell_0.5_μm_thick_by_direct_absorption_percent": 0.0}, "structure": {"cell": {"a": 5.551, "c": 26.812}, "sites": [["Ba", "1a", 0, 0, 0], ["Ba", "1b", "1/3", "2/3", 0.1711], ["La", "1a", 0, 0, 0.2569], ["La", "1a", 0, 0, 0.5044], ["La", "1a", 0, 0, 0.7518], ["La", "1b", "1/3", "2/3", 0.4221], ["La", "1b", "1/3", "2/3", 0.6694], ["La", "1b", "1/3", "2/3", 0.915], ["La", "1c", "2/3", "1/3", 0.0838], ["La", "1c", "2/3", "1/3", 0.3394], ["La", "1c", "2/3", "1/3", 0.587], ["La", "1c", "2/3", "1/3", 0.8352], ["Cr", "1a", 0, 0, 0.129], ["Cr", "1a", 0, 0, 0.3804], ["Cr", "1a", 0, 0, 0.6278], ["Cr", "1a", 0, 0, 0.8756], ["Cr", "1b", "1/3", "2/3", 0.2979], ["Cr", "1b", "1/3", "2/3", 0.5454], ["Cr", "1b", "1/3", "2/3", 0.7926], ["Cr", "1c", "2/3", "1/3", 0.4629], ["Cr", "1c", "2/3", "1/3", 0.7104], ["Cr", "1c", "2/3", "1/3", 0.9588], ["Ti", "1b", "1/3", "2/3", 0.0434], ["Ti", "1c", "2/3", "1/3", 0.2123], ["O", "3d", 0.0005, 0.4376, 0.5039], ["O", "3d", 0.0008, 0.563, 0.7512], ["O", "3d", 0.1036, 0.7707, 0.5864], ["O", "3d", 0.1065, 0.3321, 0.3387], ["O", "3d", 0.1076, 0.3343, 0.8342], ["O", "3d", 0.1203, 0.7852, 0.0867], ["O", "3d", 0.3334, 0.2291, 0.4215], ["O", "3d", 0.3336, 0.1041, 0.6689], ["O", "3d", 0.3349, 0.1456, 0.1727], ["O", "3d", 0.3428, 0.2304, 0.915], ["O", "3d", 0.4498, 0.4394, 0.258], ["O", "3d", 0.4777, 0.0002, 0.0031]], "relaxed_in": "r²SCAN+U (U = 1 eV on Cr and 1.4 eV on Ti)", "starting_structure": "a calculated one from the Materials Project"}, "ground_state": {"method": "r²SCAN+U", "program": "dft", "energy_above_hull_meV_per_atom": 10, "magnetic_order": "ferrimagnetic"}, "notes_on_the_results": {"notes": ["Every transition is moved up by 1.23 eV, which makes the least direct gap 3.68 eV, as in HSE06. The band gap in HSE06 is 3.64 eV, and without phonons nothing is absorbed between the two. The calculated cell is nearly 6 copies of a smaller one, whose bands it folds together, so the least direct gap here may be an indirect gap of that smaller cell.", "The transition across r²SCAN+U's least direct gap, at L in this cell's folded zone, is forbidden or nearly so: its Kane energy 2|p|²/m is under 0.01 eV. The first transition at that point whose mean Kane energy is 1 eV or more lies 1.84 eV higher.", "Direct absorption that is under 1 per μm, but can still matter in a thick piece, begins at the least direct gap of 3.68 eV.", "Some polarisation reaches 1 per μm at 4.03 eV, and at 4.11 eV all of them do, a spread of 0.09 eV. By axis, it is first reached at 4.11 eV across c and 4.03 eV along c.", "Up to 11 eV, the mean ε₂, smoothed by 0.1 eV, has peaks of 1.4 at 4.5 eV, 6.4 at 7.3 eV and 6.2 at 8.8 eV.", "The remaining notes are on the crystal's structure and ground state.", "The crystal's relaxation began in space group P1 with 60 atoms in the primitive cell, and ended within 0.03 Å of the higher symmetry of space group P3.", "Its opposed Cr moments are equal, as in an antiferromagnet, and it counts as ferrimagnetic only because no symmetry relates their sites."]}, "run_times": {"this_property": ["HSE06 single point with band energies (60 atoms, 9 k-points, bands at 8 k-points, spin-polarised): 8.8 min on 32 vCPUs (Intel Xeon).", "r²SCAN+U single point with independent-particle optics (60 atoms, 98 k-points, 606 bands, k·p interpolation between the k-points, spin-polarised): 19 min on 32 vCPUs (Intel Xeon).", "r²SCAN+U single point with independent-particle optics (60 atoms, 98 k-points, 1 k-point for the optics, 271 empty bands, spin-polarised): 29 min on 32 vCPUs (Intel Xeon).", "Together these used 30 vCPU-hours."]}}